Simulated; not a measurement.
{"formula": "SrCo(SeO4)2", "space_group": "R-3", "property": "band gap", "method": {"name": "HSE06, without phonons or spin–orbit coupling", "program": "dft", "known_error": "In our tests on 44 magnetic insulators of 3d metals, HSE06 missed the measured gap, mostly an edge of absorption, by 0.7 eV on average, and was usually too wide."}, "notes": ["The least direct gap is taken within one spin.", "Excitations within a partly filled d shell can absorb light far below this gap.", "Coordinates of k are in the reciprocal axes of the conventional cell.", "The remaining notes are on the crystal's structure and ground state.", "r²SCAN+U can choose the wrong magnetic order, or give one to a crystal that really has none."], "caution": "The crystal's structure or ground state is in some doubt; see the notes after the results.", "structure": {"cell": {"a": 4.963, "c": 21.615}, "sites": [["Sr", "3a", 0, 0, 0], ["Co", "3b", 0, 0, 0.5], ["Se", "6c", 0, 0, 0.2451], ["O", "6c", 0, 0, 0.3214], ["O", "18f", -0.0013, 0.3191, 0.224]], "relaxed_in": "r²SCAN+U (U = 2.3 eV on Co)", "starting_structure": "a calculated one from the Alexandria database"}, "values": {"band_gap_eV": 4.2, "gap_type": "between opposite spins", "valence_top_at": "zone-boundary point k = (0, 0.5, 1)", "conduction_bottom_at": "Γ", "least_direct_gap_eV": 4.5, "least_direct_gap_at": "Γ", "sizes_of_the_largest_moments_within_atomic_spheres_μB": {"Co": 2.66}}, "ground_state": {"method": "r²SCAN+U", "program": "dft", "energy_above_hull_meV_per_atom": 51, "band_gap_eV": 3.29, "magnetic_order": "ferromagnetic", "kind_of_order_is_decided_in_this_method": false}, "notes_on_the_results": {"notes": ["The valence top is in the minority spin, and the conduction bottom in the other.", "The remaining notes are on the crystal's structure and ground state.", "The magnetic order is undecided, since the lowest states are too close to rank with confidence."]}, "run_times": {"this_property": ["HSE06 single point (12 atoms, 32 k-points, spin-polarised): 20 s on 16 vCPUs (AMD EPYC)."]}}